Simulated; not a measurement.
{"material": "monolayer InSe on Ir(100)", "family": "contacts to monolayer semiconductors", "design": {"channel": "InSe", "contact": "Ir", "face": "(100)"}, "system": "monolayer InSe on Ir(100)", "channel": "InSe", "contact": "Ir", "contact_structure": "fcc", "contact_face": "(100)", "method": "One unstrained sheet on a slab of the contact, relaxed in r²SCAN+rVV10 by our DFT code, with 0.1 eV of Gaussian smearing, from a structure that the learned potential PET-MAD had chosen and relaxed. The free sheet's HSE06 band edges, with spin–orbit shifts from r²SCAN in VASP, are placed by the electrostatic potential at the sheet's innermost atoms. The values are the cells' weighted mean.", "check_against_measurements": {"summary": "Against published spectra of 18 monolayers on clean conductors (such as those of Bruix et al.), hole barriers were 0.20 eV off (root mean square, and 0.64 at worst), and the change from one channel to another 0.13 eV off, while three monolayer transistors' electron barriers (Xing et al. and Liu et al.) were 0.16 to 0.63 eV under the calculated ones. The change from one contact to another is much less sure: in those spectra it was 0.23 eV off, no better than predicting no change (0.20), and in devices, mostly of thicker flakes that were calculated as one sheet, it was 0.34 eV off against 0.42, a gain that rests on one laboratory's series, with only 5 of 14 large calculated changes measured at half their size or more. One more measured contact gave no result, as its relaxation didn't settle. A later comparison, with one spectrum each of MoSSe, WSSe, PtTe₂, phosphorene, arsenene and PbI₂ (such as that of Sakano et al.), was worse: their hole barriers were 0.38 eV off (0.73 for phosphorene), and a change of channel 0.41 eV, against 0.73 for predicting none. Beyond those, only the dichalcogenides of Mo and W, PtSe₂, InSe and GaSe were compared. The other properties, the metallic compounds and most of the other contacts weren't.", "properties": {"electron barrier": {"bar": "missed, with an error of 0.23 eV in a change of contact in spectra, against 0.20 for predicting no change, though it met the bar in devices and, over all the spectra, for a change of channel", "least_change_taken_as_resolved": "0.45 eV"}, "hole barrier": {"bar": "missed, with an error of 0.23 eV in a change of contact in spectra, against 0.20 for predicting no change, though it met the bar in devices and, over all the spectra, for a change of channel", "least_change_taken_as_resolved": "0.45 eV"}}, "failed": {"a barrier's change between two contacts, against spectra": "an error in a change of 0.23 eV, against a bar of 0.40 and 0.20 for predicting no change, though it beat that against devices"}}, "limits": "This is an ideal, clean and static contact to an undoped sheet, unlike a metal that is evaporated straight onto one. The free sheet's edges are moved rigidly, which leaves out the contact's screening of the gap and the mixing of their states. Barriers read from transistors can be far lower. Only pure Fe, Co and Ni have spin, and no charge density wave is looked for, though a contact's free top layer can relax into one. The sheet can shift one thin slab's work function by up to about 0.3 eV.", "caution": "Some of these results are doubtful; see the notes after them.", "definitions": "The electron barrier is the sheet's conduction edge less the Fermi level, and the hole barrier the Fermi level less its valence edge. The spacing is between the two facing planes of atoms. The work of separation parts the two without letting either relax.", "free_sheet": {"structure": "GaSe type", "lattice_A": [4.007, 4.007], "ionisation_energy_eV": 6.473, "electron_affinity_eV": 4.061}, "values": {"electron_barrier_eV": 0.755, "hole_barrier_eV": 1.657, "work_function_of_slab_underside_eV": 5.748, "vacuum_level_change_on_adding_sheet_eV": -1.005, "rigid_work_of_separation_J_per_m2": 2.025, "spacing_between_outer_planes_A": 2.292}, "cells": [{"contact_thickness": "5 planes", "contact_strains": [0.0242, -0.0144], "area_A2": 111.25, "weight": 0.5, "values": {"electron_barrier_eV": 0.761, "hole_barrier_eV": 1.651, "work_function_of_slab_underside_eV": 5.765, "vacuum_level_change_on_adding_sheet_eV": -1.015, "rigid_work_of_separation_J_per_m2": 2.009, "spacing_between_outer_planes_A": 2.295}, "largest_force_eV_per_A": 0.032, "structure_from_learned_potential": {"cell_A": [[8.014, 0.0, 0.0], [0.0, 13.881, 0.0], [0.0, 0.0, 29.552]], "symbols": ["In", "In", "Se", "Se", "In", "In", "Se", "Se", "In", "In", "Se", "Se", "In", "In", "Se", "Se", "In", "In", "Se", "Se", "In", "In", "Se", "Se", "In", "In", "Se", "Se", "In", "In", "Se", "Se", "Ir", "Ir", "Ir", "Ir", "Ir", "Ir", "Ir", "Ir", "Ir", "Ir", "Ir", "Ir", "Ir", "Ir", "Ir", "Ir", "Ir", "Ir", "Ir", "Ir", "Ir", "Ir", "Ir", "Ir", "Ir", "Ir", "Ir", "Ir", "Ir", "Ir", "Ir", "Ir", "Ir", "Ir", "Ir", "Ir", "Ir", "Ir", "Ir", "Ir", "Ir", "Ir", "Ir", "Ir", "Ir", "Ir", "Ir", "Ir", "Ir", "Ir", "Ir", "Ir", "Ir", "Ir", "Ir", "Ir", "Ir", "Ir", "Ir", "Ir", "Ir", "Ir", "Ir", "Ir", "Ir", "Ir", "Ir", "Ir", "Ir", "Ir", "Ir", "Ir", "Ir", "Ir", "Ir"], "positions_A": [[6.677, 12.759, 21.003], [6.694, 12.092, 18.361], [6.669, 15.249, 21.713], [6.679, 14.058, 16.59], [10.678, 12.756, 20.263], [10.708, 12.738, 17.294], [10.681, 15.182, 21.343], [10.681, 15.482, 16.592], [8.583, 16.35, 20.202], [8.213, 16.334, 17.317], [8.676, 18.383, 22.02], [8.563, 18.966, 16.855], [6.67, 19.832, 21.158], [6.663, 19.984, 18.396], [6.671, 22.091, 22.552], [6.691, 22.07, 16.719], [12.774, 16.36, 20.198], [13.145, 16.354, 17.306], [12.677, 18.386, 22.023], [12.772, 18.985, 16.85], [10.676, 19.746, 21.02], [10.665, 19.74, 18.241], [10.681, 21.974, 22.454], [10.672, 22.043, 16.97], [8.68, 23.212, 21.23], [8.625, 22.875, 18.447], [8.865, 25.683, 22.098], [8.636, 25.012, 16.887], [12.681, 23.206, 21.216], [12.741, 22.84, 18.435], [12.499, 25.679, 22.083], [12.764, 24.995, 16.897], [5.351, 11.095, 14.554], [5.333, 8.314, 14.532], [5.345, 5.551, 14.546], [5.35, 2.761, 14.546], [5.323, 0.001, 14.547], [2.673, 11.108, 14.498], [2.673, 8.336, 14.566], [2.672, 5.546, 14.49], [2.671, 2.833, 14.523], [2.672, -0.081, 14.722], [-0.007, 11.096, 14.551], [0.012, 8.312, 14.531], [0.002, 5.552, 14.548], [-0.007, 2.761, 14.546], [0.022, 0.0, 14.547], [6.679, 12.493, 12.694], [6.679, 9.717, 12.694], [6.679, 6.941, 12.694], [6.679, 4.164, 12.694], [6.679, 1.388, 12.694], [4.007, 12.493, 12.694], [4.007, 9.717, 12.694], [4.007, 6.941, 12.694], [4.007, 4.164, 12.694], [4.007, 1.388, 12.694], [1.336, 12.493, 12.694], [1.336, 9.717, 12.694], [1.336, 6.941, 12.694], [1.336, 4.164, 12.694], [1.336, 1.388, 12.694], [0.0, 0.0, 10.755], [0.0, 11.105, 10.755], [0.0, 8.329, 10.755], [0.0, 5.552, 10.755], [0.0, 2.776, 10.755], [5.343, 0.0, 10.755], [5.343, 11.105, 10.755], [5.343, 8.329, 10.755], [5.343, 5.552, 10.755], [5.343, 2.776, 10.755], [2.671, 0.0, 10.755], [2.671, 11.105, 10.755], [2.671, 8.329, 10.755], [2.671, 5.552, 10.755], [2.671, 2.776, 10.755], [1.336, 1.388, 8.816], [1.336, 12.493, 8.816], [1.336, 9.717, 8.816], [1.336, 6.941, 8.816], [1.336, 4.164, 8.816], [6.679, 1.388, 8.816], [6.679, 12.493, 8.816], [6.679, 9.717, 8.816], [6.679, 6.941, 8.816], [6.679, 4.164, 8.816], [4.007, 1.388, 8.816], [4.007, 12.493, 8.816], [4.007, 9.717, 8.816], [4.007, 6.941, 8.816], [4.007, 4.164, 8.816], [2.671, 2.776, 7.0], [2.671, 0.0, 7.0], [2.671, 11.105, 7.0], [2.671, 8.329, 7.0], [2.671, 5.552, 7.0], [0.0, 2.776, 7.0], [0.0, 0.0, 7.0], [0.0, 11.105, 7.0], [0.0, 8.329, 7.0], [0.0, 5.552, 7.0], [5.343, 2.776, 7.0], [5.343, 0.0, 7.0], [5.343, 11.105, 7.0], [5.343, 8.329, 7.0], [5.343, 5.552, 7.0]]}, "structure_after_dft": {"cell_A": [[8.014, 0.0, 0.0], [0.0, 13.881, 0.0], [0.0, 0.0, 29.552]], "symbols": ["In", "In", "Se", "Se", "In", "In", "Se", "Se", "In", "In", "Se", "Se", "In", "In", "Se", "Se", "In", "In", "Se", "Se", "In", "In", "Se", "Se", "In", "In", "Se", "Se", "In", "In", "Se", "Se", "Ir", "Ir", "Ir", "Ir", "Ir", "Ir", "Ir", "Ir", "Ir", "Ir", "Ir", "Ir", "Ir", "Ir", "Ir", "Ir", "Ir", "Ir", "Ir", "Ir", "Ir", "Ir", "Ir", "Ir", "Ir", "Ir", "Ir", "Ir", "Ir", "Ir", "Ir", "Ir", "Ir", "Ir", "Ir", "Ir", "Ir", "Ir", "Ir", "Ir", "Ir", "Ir", "Ir", "Ir", "Ir", "Ir", "Ir", "Ir", "Ir", "Ir", "Ir", "Ir", "Ir", "Ir", "Ir", "Ir", "Ir", "Ir", "Ir", "Ir", "Ir", "Ir", "Ir", "Ir", "Ir", "Ir", "Ir", "Ir", "Ir", "Ir", "Ir", "Ir", "Ir", "Ir", "Ir"], "positions_A": [[6.672, 12.766, 21.037], [6.668, 12.237, 18.373], [6.676, 15.278, 21.65], [6.675, 14.139, 16.592], [10.681, 12.759, 20.157], [10.677, 12.7, 17.171], [10.681, 15.217, 21.181], [10.69, 15.447, 16.647], [8.551, 16.36, 20.07], [8.248, 16.453, 17.18], [8.666, 18.366, 21.942], [8.623, 19.109, 16.912], [6.671, 19.852, 21.133], [6.663, 20.084, 18.382], [6.672, 22.103, 22.531], [6.673, 22.141, 16.709], [12.812, 16.363, 20.077], [13.127, 16.451, 17.19], [12.693, 18.367, 21.949], [12.729, 19.1, 16.904], [10.681, 19.76, 21.053], [10.68, 19.958, 18.292], [10.679, 21.984, 22.485], [10.683, 22.216, 16.986], [8.698, 23.237, 21.25], [8.584, 22.924, 18.466], [8.888, 25.722, 22.067], [8.558, 25.066, 16.918], [12.659, 23.24, 21.251], [12.778, 22.928, 18.468], [12.471, 25.723, 22.071], [12.796, 25.066, 16.914], [5.337, 11.099, 14.543], [5.328, 8.319, 14.508], [5.339, 5.533, 14.541], [5.346, 2.784, 14.49], [5.32, 0.006, 14.529], [2.671, 11.103, 14.469], [2.671, 8.317, 14.558], [2.671, 5.542, 14.474], [2.671, 2.839, 14.527], [2.672, -0.08, 14.658], [0.007, 11.099, 14.544], [0.015, 8.319, 14.507], [0.005, 5.532, 14.543], [-0.002, 2.784, 14.489], [0.022, 0.007, 14.531], [6.679, 12.493, 12.694], [6.679, 9.717, 12.694], [6.679, 6.941, 12.694], [6.679, 4.164, 12.694], [6.679, 1.388, 12.694], [4.007, 12.493, 12.694], [4.007, 9.717, 12.694], [4.007, 6.941, 12.694], [4.007, 4.164, 12.694], [4.007, 1.388, 12.694], [1.336, 12.493, 12.694], [1.336, 9.717, 12.694], [1.336, 6.941, 12.694], [1.336, 4.164, 12.694], [1.336, 1.388, 12.694], [0.0, 0.0, 10.773], [0.0, 11.105, 10.773], [0.0, 8.329, 10.773], [0.0, 5.552, 10.773], [0.0, 2.776, 10.773], [5.343, 0.0, 10.773], [5.343, 11.105, 10.773], [5.343, 8.329, 10.773], [5.343, 5.552, 10.773], [5.343, 2.776, 10.773], [2.671, 0.0, 10.773], [2.671, 11.105, 10.773], [2.671, 8.329, 10.773], [2.671, 5.552, 10.773], [2.671, 2.776, 10.773], [1.336, 1.388, 8.832], [1.336, 12.493, 8.832], [1.336, 9.717, 8.832], [1.336, 6.941, 8.832], [1.336, 4.164, 8.832], [6.679, 1.388, 8.832], [6.679, 12.493, 8.832], [6.679, 9.717, 8.832], [6.679, 6.941, 8.832], [6.679, 4.164, 8.832], [4.007, 1.388, 8.832], [4.007, 12.493, 8.832], [4.007, 9.717, 8.832], [4.007, 6.941, 8.832], [4.007, 4.164, 8.832], [2.671, 2.776, 7.037], [2.671, 0.0, 7.037], [2.671, 11.105, 7.037], [2.671, 8.329, 7.037], [2.671, 5.552, 7.037], [0.0, 2.776, 7.037], [0.0, 0.0, 7.037], [0.0, 11.105, 7.037], [0.0, 8.329, 7.037], [0.0, 5.552, 7.037], [5.343, 2.776, 7.037], [5.343, 0.0, 7.037], [5.343, 11.105, 7.037], [5.343, 8.329, 7.037], [5.343, 5.552, 7.037]]}}, {"contact_thickness": "6 planes", "contact_strains": [0.0242, -0.0144], "area_A2": 111.25, "weight": 0.5, "values": {"electron_barrier_eV": 0.748, "hole_barrier_eV": 1.664, "work_function_of_slab_underside_eV": 5.732, "vacuum_level_change_on_adding_sheet_eV": -0.995, "rigid_work_of_separation_J_per_m2": 2.041, "spacing_between_outer_planes_A": 2.288}, "largest_force_eV_per_A": 0.027, "structure_from_learned_potential": {"cell_A": [[8.014, 0.0, 0.0], [0.0, 13.881, 0.0], [0.0, 0.0, 31.476]], "symbols": ["In", "In", "Se", "Se", "In", "In", "Se", "Se", "In", "In", "Se", "Se", "In", "In", "Se", "Se", "In", "In", "Se", "Se", "In", "In", "Se", "Se", "In", "In", "Se", "Se", "In", "In", "Se", "Se", "Ir", "Ir", "Ir", "Ir", "Ir", "Ir", "Ir", "Ir", "Ir", "Ir", "Ir", "Ir", "Ir", "Ir", "Ir", "Ir", "Ir", "Ir", "Ir", "Ir", "Ir", "Ir", "Ir", "Ir", "Ir", "Ir", "Ir", "Ir", "Ir", "Ir", "Ir", "Ir", "Ir", "Ir", "Ir", "Ir", "Ir", "Ir", "Ir", "Ir", "Ir", "Ir", "Ir", "Ir", "Ir", "Ir", "Ir", "Ir", "Ir", "Ir", "Ir", "Ir", "Ir", "Ir", "Ir", "Ir", "Ir", "Ir", "Ir", "Ir", "Ir", "Ir", "Ir", "Ir", "Ir", "Ir", "Ir", "Ir", "Ir", "Ir", "Ir", "Ir", "Ir", "Ir", "Ir", "Ir", "Ir", "Ir", "Ir", "Ir", "Ir", "Ir", "Ir", "Ir", "Ir", "Ir", "Ir", "Ir", "Ir", "Ir"], "positions_A": [[6.676, 12.758, 22.927], [6.694, 12.095, 20.284], [6.668, 15.248, 23.636], [6.68, 14.061, 18.514], [10.677, 12.755, 22.188], [10.708, 12.739, 19.22], [10.68, 15.182, 23.268], [10.679, 15.482, 18.515], [8.582, 16.35, 22.126], [8.212, 16.335, 19.241], [8.675, 18.382, 23.944], [8.564, 18.966, 18.778], [6.67, 19.831, 23.081], [6.665, 19.986, 20.319], [6.67, 22.089, 24.476], [6.691, 22.072, 18.643], [12.773, 16.36, 22.122], [13.142, 16.356, 19.229], [12.677, 18.386, 23.946], [12.772, 18.987, 18.774], [10.675, 19.745, 22.944], [10.665, 19.742, 20.164], [10.68, 21.973, 24.376], [10.671, 22.044, 18.893], [8.678, 23.211, 23.154], [8.625, 22.877, 20.371], [8.863, 25.682, 24.023], [8.635, 25.014, 18.81], [12.681, 23.205, 23.139], [12.74, 22.841, 20.358], [12.499, 25.678, 24.008], [12.764, 24.997, 18.821], [5.35, 11.095, 16.476], [5.333, 8.314, 16.455], [5.343, 5.551, 16.47], [5.349, 2.762, 16.468], [5.324, 0.002, 16.471], [2.672, 11.108, 16.421], [2.672, 8.335, 16.488], [2.671, 5.546, 16.413], [2.671, 2.833, 16.446], [2.672, -0.082, 16.646], [-0.007, 11.096, 16.474], [0.011, 8.312, 16.454], [0.002, 5.551, 16.47], [-0.008, 2.762, 16.469], [0.021, 0.0, 16.47], [6.679, 12.493, 14.615], [6.679, 9.717, 14.615], [6.679, 6.941, 14.615], [6.679, 4.164, 14.615], [6.679, 1.388, 14.615], [4.007, 12.493, 14.615], [4.007, 9.717, 14.615], [4.007, 6.941, 14.615], [4.007, 4.164, 14.615], [4.007, 1.388, 14.615], [1.336, 12.493, 14.615], [1.336, 9.717, 14.615], [1.336, 6.941, 14.615], [1.336, 4.164, 14.615], [1.336, 1.388, 14.615], [0.0, 0.0, 12.689], [0.0, 11.105, 12.689], [0.0, 8.329, 12.689], [0.0, 5.552, 12.689], [0.0, 2.776, 12.689], [5.343, 0.0, 12.689], [5.343, 11.105, 12.689], [5.343, 8.329, 12.689], [5.343, 5.552, 12.689], [5.343, 2.776, 12.689], [2.671, 0.0, 12.689], [2.671, 11.105, 12.689], [2.671, 8.329, 12.689], [2.671, 5.552, 12.689], [2.671, 2.776, 12.689], [1.336, 1.388, 10.746], [1.336, 12.493, 10.746], [1.336, 9.717, 10.746], [1.336, 6.941, 10.746], [1.336, 4.164, 10.746], [6.679, 1.388, 10.746], [6.679, 12.493, 10.746], [6.679, 9.717, 10.746], [6.679, 6.941, 10.746], [6.679, 4.164, 10.746], [4.007, 1.388, 10.746], [4.007, 12.493, 10.746], [4.007, 9.717, 10.746], [4.007, 6.941, 10.746], [4.007, 4.164, 10.746], [2.671, 2.776, 8.817], [2.671, 0.0, 8.817], [2.671, 11.105, 8.817], [2.671, 8.329, 8.817], [2.671, 5.552, 8.817], [0.0, 2.776, 8.817], [0.0, 0.0, 8.817], [0.0, 11.105, 8.817], [0.0, 8.329, 8.817], [0.0, 5.552, 8.817], [5.343, 2.776, 8.817], [5.343, 0.0, 8.817], [5.343, 11.105, 8.817], [5.343, 8.329, 8.817], [5.343, 5.552, 8.817], [4.007, 4.164, 7.0], [4.007, 1.388, 7.0], [4.007, 12.493, 7.0], [4.007, 9.717, 7.0], [4.007, 6.941, 7.0], [1.336, 4.164, 7.0], [1.336, 1.388, 7.0], [1.336, 12.493, 7.0], [1.336, 9.717, 7.0], [1.336, 6.941, 7.0], [6.679, 4.164, 7.0], [6.679, 1.388, 7.0], [6.679, 12.493, 7.0], [6.679, 9.717, 7.0], [6.679, 6.941, 7.0]]}, "structure_after_dft": {"cell_A": [[8.014, 0.0, 0.0], [0.0, 13.881, 0.0], [0.0, 0.0, 31.476]], "symbols": ["In", "In", "Se", "Se", "In", "In", "Se", "Se", "In", "In", "Se", "Se", "In", "In", "Se", "Se", "In", "In", "Se", "Se", "In", "In", "Se", "Se", "In", "In", "Se", "Se", "In", "In", "Se", "Se", "Ir", "Ir", "Ir", "Ir", "Ir", "Ir", "Ir", "Ir", "Ir", "Ir", "Ir", "Ir", "Ir", "Ir", "Ir", "Ir", "Ir", "Ir", "Ir", "Ir", "Ir", "Ir", "Ir", "Ir", "Ir", "Ir", "Ir", "Ir", "Ir", "Ir", "Ir", "Ir", "Ir", "Ir", "Ir", "Ir", "Ir", "Ir", "Ir", "Ir", "Ir", "Ir", "Ir", "Ir", "Ir", "Ir", "Ir", "Ir", "Ir", "Ir", "Ir", "Ir", "Ir", "Ir", "Ir", "Ir", "Ir", "Ir", "Ir", "Ir", "Ir", "Ir", "Ir", "Ir", "Ir", "Ir", "Ir", "Ir", "Ir", "Ir", "Ir", "Ir", "Ir", "Ir", "Ir", "Ir", "Ir", "Ir", "Ir", "Ir", "Ir", "Ir", "Ir", "Ir", "Ir", "Ir", "Ir", "Ir", "Ir", "Ir"], "positions_A": [[6.672, 12.76, 22.949], [6.667, 12.229, 20.284], [6.676, 15.27, 23.57], [6.674, 14.13, 18.501], [10.681, 12.76, 22.075], [10.677, 12.702, 19.092], [10.681, 15.214, 23.106], [10.69, 15.454, 18.553], [8.55, 16.35, 21.988], [8.243, 16.441, 19.099], [8.666, 18.361, 23.854], [8.615, 19.097, 18.825], [6.671, 19.848, 23.047], [6.662, 20.086, 20.297], [6.672, 22.101, 24.441], [6.673, 22.133, 18.611], [12.812, 16.354, 21.996], [13.131, 16.439, 19.11], [12.692, 18.363, 23.862], [12.736, 19.087, 18.815], [10.68, 19.75, 22.956], [10.68, 19.944, 20.193], [10.678, 21.974, 24.392], [10.683, 22.208, 18.899], [8.7, 23.231, 23.158], [8.582, 22.92, 20.375], [8.888, 25.714, 23.978], [8.562, 25.062, 18.831], [12.656, 23.234, 23.161], [12.781, 22.923, 20.378], [12.47, 25.717, 23.983], [12.791, 25.061, 18.826], [5.338, 11.097, 16.459], [5.326, 8.319, 16.426], [5.338, 5.533, 16.457], [5.346, 2.783, 16.406], [5.322, 0.006, 16.446], [2.671, 11.104, 16.387], [2.671, 8.316, 16.478], [2.671, 5.544, 16.39], [2.671, 2.838, 16.44], [2.672, -0.078, 16.581], [0.005, 11.096, 16.46], [0.017, 8.319, 16.426], [0.006, 5.532, 16.46], [-0.002, 2.783, 16.406], [0.021, 0.007, 16.448], [6.679, 12.493, 14.607], [6.679, 9.717, 14.607], [6.679, 6.941, 14.607], [6.679, 4.164, 14.607], [6.679, 1.388, 14.607], [4.007, 12.493, 14.607], [4.007, 9.717, 14.607], [4.007, 6.941, 14.607], [4.007, 4.164, 14.607], [4.007, 1.388, 14.607], [1.336, 12.493, 14.607], [1.336, 9.717, 14.607], [1.336, 6.941, 14.607], [1.336, 4.164, 14.607], [1.336, 1.388, 14.607], [0.0, 0.0, 12.69], [0.0, 11.105, 12.69], [0.0, 8.329, 12.69], [0.0, 5.552, 12.69], [0.0, 2.776, 12.69], [5.343, 0.0, 12.69], [5.343, 11.105, 12.69], [5.343, 8.329, 12.69], [5.343, 5.552, 12.69], [5.343, 2.776, 12.69], [2.671, 0.0, 12.69], [2.671, 11.105, 12.69], [2.671, 8.329, 12.69], [2.671, 5.552, 12.69], [2.671, 2.776, 12.69], [1.336, 1.388, 10.773], [1.336, 12.493, 10.773], [1.336, 9.717, 10.773], [1.336, 6.941, 10.773], [1.336, 4.164, 10.773], [6.679, 1.388, 10.773], [6.679, 12.493, 10.773], [6.679, 9.717, 10.773], [6.679, 6.941, 10.773], [6.679, 4.164, 10.773], [4.007, 1.388, 10.773], [4.007, 12.493, 10.773], [4.007, 9.717, 10.773], [4.007, 6.941, 10.773], [4.007, 4.164, 10.773], [2.671, 2.776, 8.848], [2.671, 0.0, 8.848], [2.671, 11.105, 8.848], [2.671, 8.329, 8.848], [2.671, 5.552, 8.848], [0.0, 2.776, 8.848], [0.0, 0.0, 8.848], [0.0, 11.105, 8.848], [0.0, 8.329, 8.848], [0.0, 5.552, 8.848], [5.343, 2.776, 8.848], [5.343, 0.0, 8.848], [5.343, 11.105, 8.848], [5.343, 8.329, 8.848], [5.343, 5.552, 8.848], [4.007, 4.164, 7.048], [4.007, 1.388, 7.048], [4.007, 12.493, 7.048], [4.007, 9.717, 7.048], [4.007, 6.941, 7.048], [1.336, 4.164, 7.048], [1.336, 1.388, 7.048], [1.336, 12.493, 7.048], [1.336, 9.717, 7.048], [1.336, 6.941, 7.048], [6.679, 4.164, 7.048], [6.679, 1.388, 7.048], [6.679, 12.493, 7.048], [6.679, 9.717, 7.048], [6.679, 6.941, 7.048]]}}], "notes_on_the_results": {"notes": ["the sheet is bound by over 2 J/m², so mixed states probably fill its gap, and the barriers only say where the free sheet's edges would lie"]}, "run_times": ["starting structure from the learned potential PET-MAD, 2 runs (107 to 122 atoms): 81 to 130 s each on 16 vCPUs (AMD EPYC, Intel Xeon).", "r²SCAN+rVV10 relaxation in our DFT code, 2 runs (107 to 122 atoms): 420 to 456 s each on 60 vCPUs (AMD EPYC).", "r²SCAN+rVV10 single point in our DFT code, 2 runs (107 to 122 atoms): 296 to 336 s each on 60 vCPUs (AMD EPYC).", "r²SCAN+rVV10 single points on the whole and its two parts in our DFT code, 2 runs (107 to 122 atoms): 194 to 215 s each on 60 vCPUs (AMD EPYC)."]}